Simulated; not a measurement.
{"fragment": "TaI5", "formula": "TaI5", "covered_by": "Al*, 24 in the cell, or 17.2 a nm²", "face": "Al₃Ta(110)", "about": "Part of a network of reactions for the thermal atomic layer deposition of Al3Ta on itself. The slab was cut from the crystal at rev-vdW-DF2's lattice (a = 3.846, c = 8.550 Å), and is 8.1 Å thick, with its lowest 57% of atoms held and Al outermost. In rev-vdW-DF2 it had the lowest surface energy of 23 endings of 9 low-index faces that aren't polar, each in its smallest cell, at chemical potentials midway between those of the film's equilibria with its two neighbouring solids. In rev-vdW-DF2's tests of this slab with Cl, CO and an adatom, a finer k-mesh than the energies' moved an energy of adsorption by up to 0.01 eV (0.7%), a wider cell (where the site was the same) by 0.01 eV (0.6%), and more held layers by 0.04 eV (2.3%), where the percentages are of those energies' mean size.", "method": "Plane-wave PAW DFT in our DFT code. rev-vdW-DF2 made the structures and vibrations, from starts that learned potentials proposed, and r²SCAN+rVV10, optB88-vdW and RPBE are single points on those structures. optB88-vdW is close kin to rev-vdW-DF2, so their agreement shows little. RPBE has no dispersion, so it binds large fragments too weakly, to the slab and to each other. A star marks what is adsorbed. Energies are electronic, with no zero-point energy unless they say so. PET-MAD ran with D3 dispersion. The slab is Al66Ta18, with its lowest 48 atoms held, in a cell of 1.40 nm² by 30 Å, with a dipole correction. Its k-mesh is 2×2 shifted for structures and 3×3 for energies, which are extrapolated from a Gaussian smearing of 0.2 eV. Each energy had a search for lower electronic states. rev-vdW-DF2's also tested for a magnet, and the other methods have spin only where it found one. In a bond or a structure the slab's atoms are marked (s) and the layer's (l), and z is from the slab's highest atom under the layer alone. Atoms count as bonded within 1.22 times the sum of their covalent radii plus 0.1 Å, and hollows of different stacking aren't told apart. Wavenumbers are with the slab held still, so by the reduced mass the stretch of a bond to one of its atoms is too low, by up to about half where that atom is much the lighter. The layer is held still too, so the stretch of a heavy atom's bond to one of its light atoms can be several times too low. The layer serves as the surface. Its atoms stay near their places in the lowest arrangement found in which all touch the slab, and none of the slab's moves by over about 1.8 Å. Each energy is taken against that layer alone. Whatever the equation names is added to the whole layer. Whether such a layer would form, or last at a process's temperature, isn't tested here.", "the_layer_alone_in_rev-vdW-DF2": {"copies_by_their_bonds": {"Al to 1 Al": 12, "Al to 5 Al": 6, "Al to 4 Al and 1 Ta": 6}, "contacts_of_bonding_length_between_copies": {"Al–Al": 72}}, "known_errors": ["Against 9 binding energies of H, O and small molecules on Ru, Rh and Ir, derived from measurements, the mean absolute error was 0.33 eV (29% of the mean size) in rev-vdW-DF2, 0.49 (43%) in r²SCAN+rVV10, 0.33 (29%) in optB88-vdW and 0.29 (25%) in RPBE. In rev-vdW-DF2, all of them were too strong. RPBE's error is mostly that of NH₃ and two alkanes, which it binds too weakly or not at all. In rev-vdW-DF2, 7 differences between them of over 0.2 eV (0.61 on average) were 25% off, and 100% had the right sign. So rev-vdW-DF2 missed our pass mark (0.2 eV and 25%, with differences under 50% off and 85% right in sign). Trends between faces are barely tested. No measured case had a halogen, a precursor or a large ligand, or was on Mo or a compound.", "In all 26 whole reactions that were checked against tabulated enthalpies (of metal halides, carbonyls and RuO₄), all four methods put the way from the gaseous precursor to the film too far uphill, by a mean 1.6 to 1.9 eV a molecule (47% to 57% of the mean size). Their spread doesn't show this error, and how it's shared among the steps is unknown.", "That check is of clean faces. Among spectators only two values were checked, water's binding among O on Ru and CO's barrier to burning among O on Rh (with 0.44 of a layer, against the measured 0.5), and the mean absolute error was 0.18 eV (20% of the mean size) in rev-vdW-DF2, 0.33 (37%) in r²SCAN+rVV10, 0.18 (21%) in optB88-vdW and 0.27 (30%) in RPBE. These are too few for a pass.", "A lower arrangement may exist. A fragment that is no step's reactant has seldom had such a start.", "Of 161 random states and tops on covered faces, a search twice as long from another seed found one lower by over 0.1 eV for 29 (18%), by 1.12 eV at most, and only a higher one for 25. It found one for 1 of the 2 that had none.", "In 14 random cases with no spin in the narrower cells, VASP's r²SCAN+rVV10 gave the saddles' heights over their two ends within 0.008 eV of this program's on average (1.0% of their mean size), and 0.04 eV at worst."], "search": "The learned potential PET-MAD relaxed 112 starts, and then 96 changes to the lowest. The starts brought the free molecule down onto the layer, and as that could bond its centre to the surface, 72 more were docked. Another learned potential relaxed the lowest again, with more starts. DFT relaxed 6 of the proposed structures.", "reaction": "TaI5(g) → TaI5*", "its_energy_eV": {"covered": {"rev-vdW-DF2": -2.18, "r²SCAN+rVV10": -2.0, "optB88-vdW": -2.34, "RPBE": -0.45, "range": "1.89 eV, 108% of their mean size (0.34 eV without RPBE)", "signs": "agree"}, "clean": {"rev-vdW-DF2": -2.69, "r²SCAN+rVV10": -2.89, "optB88-vdW": -2.66, "RPBE": -1.1}}, "rise_from_the_clean_face_eV": {"rev-vdW-DF2": 0.51, "r²SCAN+rVV10": 0.88, "optB88-vdW": 0.33, "RPBE": 0.65, "range": "0.55 eV, 93% of their mean size (0.55 eV without RPBE)", "signs": "agree"}, "in_rev-vdW-DF2": {"bonded": "Ta to 2 Al; I to 2 Al (×3)", "bonded_on_the_clean_face": "Ta to 3 Al and 1 Ta; I to 2 Al (×2); I to 1 Al (×2)", "bonds_to_the_slab_Å": {"Ta1–Al(l)": [2.73, 2.74], "I2–Al(l)": [2.93, 3.17], "I3–Al(l)": [2.84, 2.84], "I4–Al(l)": [2.94, 3.18]}, "own_bonds_Å": {"Ta1–I2": 2.9, "Ta1–I3": 3.03, "Ta1–I4": 2.89, "Ta1–I5": 2.79, "Ta1–I6": 2.68}, "bader_charge_e": -1.66, "bader_charges_e": {"Ta1": 0.86, "I2": -0.51, "I3": -0.63, "I4": -0.51, "I5": -0.44, "I6": -0.41}, "work_function_eV": {"the_layer_alone": 4.35, "with_it": 4.98}, "wavenumbers_cm-1": "21 24 31 32 45 53 58 67 71 75 76 92 94 103 109 130 161 168", "structure_Å": "Ta1 0.00 0.00 5.27; I2 2.85 -0.44 5.62; I3 0.00 -3.01 4.95; I4 -2.84 -0.42 5.63; I5 0.00 -0.68 7.97; I6 0.03 2.66 5.57; Al(l) 1.37 0.30 2.92; Al(l) -1.36 0.33 2.91; Al(l) 4.11 0.29 3.08; Al(l) -1.53 -3.79 2.69; Al(l) 1.52 -3.82 2.68; Al(l) -4.11 0.30 3.08"}, "doubts": ["Some of these results are doubtful; see the notes after them."], "notes_on_the_results": {"doubts": ["TaI5* moves distant atoms of the slab or the layer by up to 0.52 Å, so its energy may include a change of the face itself.", "In rev-vdW-DF2 1 of 5 starts of TaI5* on the clean face didn't stay as they were. The lowest of those became TaI4* + I*, 1.18 eV below the given state, which may be short-lived."]}, "run_times": ["a search for a fragment's layers with the learned potential PET-MAD (114 atoms): 2,377 s on 16 vCPUs (AMD EPYC).", "anneals by molecular dynamics, and relaxations with a learned potential, and not DFT (108 atoms): 143 s on one shared H100.", "relaxations with a learned potential, and not DFT, 2 runs (108 to 114 atoms): 1 to 12 s each on one shared H100.", "rev-vdW-DF2 relaxation of a slab in our DFT code, 8 runs (108 to 114 atoms): 69 to 482 s each on 16 vCPUs (AMD EPYC, Intel Xeon).", "rev-vdW-DF2 single point on a slab in our DFT code, with a search for lower electronic states, 4 runs (108 to 114 atoms): 59 to 404 s each on 16 vCPUs (AMD EPYC, Intel Xeon).", "a search for a fragment's poses with the learned potential PET-MAD (114 atoms): 890 s on 16 vCPUs (AMD EPYC).", "r²SCAN+rVV10 single point on a slab in our DFT code, with a search for lower electronic states, 2 runs (108 to 114 atoms): 368 to 800 s each on 16 vCPUs (Intel Xeon).", "optB88-vdW single point on a slab in our DFT code, with a search for lower electronic states, 2 runs (108 to 114 atoms): 53 to 128 s each on 16 vCPUs (AMD EPYC, Intel Xeon).", "RPBE single point on a slab in our DFT code, with a search for lower electronic states, 2 runs (108 to 114 atoms): 61 to 104 s each on 16 vCPUs (Intel Xeon).", "rev-vdW-DF2 force constants of an adsorbate by finite differences in our DFT code (114 atoms): 624 s on 16 vCPUs (AMD EPYC)."]}